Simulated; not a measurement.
{"formula": "Ti8ON7", "space_group": "Fm-3m", "property": "surface energy and work function", "of": {"face": "(1 0 0)", "terminations": ["Ti, with Ti2N4 at 0.10 Å beneath it as cut", "Ti4ON3, with Ti at 2.03 Å beneath it as cut"]}, "method": {"name": "r²SCAN on a slab", "program": "dft", "known_error": "In our r²SCAN tests, work functions were 0.2 eV too low on average and up to 0.7 (37 faces of 16 crystals), and five elements' mean surface energies within 21% of measurement; compounds' are untested."}, "notes": ["The surface stress is rough: in our test on one face of a metal, it went from 0.8 to 1.9 N/m with the mesh and the thickness.", "The cut breaks 19.5 Ti–N (2.03 to 2.12 Å) and 2.8 Ti–O (2.22 Å) bonds per nm², for the two new faces together.", "The slab's two sides differ, so its energy and stress are their means, and any pair of numbers is in the order of the terminations.", "The slab is bare and stoichiometric. A learned potential (PET-OMat) chose its cut and starting positions, from which r²SCAN relaxed it, with its middle held. A reconstruction may have been missed, and no other thickness was tried."], "values": {"mean_surface_energy_J_per_m2": 1.53, "work_function_eV": [2.63, 2.53], "mean_tensile_surface_stress_averaged_over_directions_N_per_m": 4.5, "outer_atoms_move_out_from_slab_middle_A": [{"Ti": -0.18}, {"Ti": -0.12, "O": -0.02, "N": 0.09}]}, "structure": {"cell": {"a": 8.483}, "sites": [["Ti", "8c", 0.25, 0.25, 0.25], ["Ti", "24e", 0.2612, 0, 0], ["O", "4a", 0, 0, 0], ["N", "4b", 0.5, 0.5, 0.5], ["N", "24d", 0, 0.25, 0.25]], "relaxed_in": "r²SCAN", "starting_structure": "an ordered model of a disordered alloy, made by putting other elements into a structure from the Materials Project or the Crystallography Open Database and relaxing it with the learned potential PET-OMat", "slab": {"atoms": 48, "thickness_A": 12.7, "surface_cell": {"a": 6.0, "b": 6.0, "gamma": 90.0}}}, "ground_state": {"method": "r²SCAN", "program": "dft", "energy_above_hull_meV_per_atom": 2, "magnetic_order": "none"}, "run_times": {"this_property": ["The learned potential PET-OMat, first guess at the structure, which DFT may not use (16 atoms): 12 s on 4 vCPUs (AMD EPYC).", "The learned potential PET-OMat, screening and relaxations of candidate slabs, 4 runs: from 40 s (at most 112 atoms, 1 face) to 97 s (at most 200 atoms, 1 face) on 16 vCPUs (AMD EPYC), summing to 4.6 min.", "r²SCAN relaxation in a fixed cell, 5 runs (cell with vacuum): from 19 s (48 atoms, 49 k-points, 5 steps) to 2.8 min (64 atoms, 28 k-points, 6 steps) on 16 vCPUs (AMD EPYC), summing to 9.3 min.", "r²SCAN single point, 6 runs: from 25 s (48 atoms, 100 k-points, cell with vacuum) to 2.8 min (64 atoms, 60 k-points, cell with vacuum) on 16 vCPUs (AMD EPYC), summing to 11 min.", "r²SCAN single point, 2 runs (16 atoms): 71 s (1,400 k-points) and 3.3 min (1,600 k-points) on 4 vCPUs.", "Together these used 7.0 vCPU-hours.", "These runs were for 5 cuts of its faces together."]}}